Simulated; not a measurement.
{"formula": "SrMoO3", "space_group": "P-1", "property": "electronic permittivity and Born charges", "method": {"name": "HSE06 perturbation theory, with the ions held, on the structure from r²SCAN+U (U = 2.7 eV on Mo), in its magnetic order", "program": "dft", "known_error": "In our tests of HSE06 on 15 magnetic insulators, beside four in which it gave no value or didn't finish, the electronic permittivity was typically 6% from the measured one, and no crystal's mean error was much over 10%, except in two compounds of Eu, whose values were 20 and 51% too high, but no tested crystal had a moment on a 4d or 5d metal."}, "notes": ["The indices and the reflectance, at normal incidence, hold well below the gap and above the vibrations, and the polarisability is by Clausius and Mossotti's relation. A single permittivity is a mean over directions, and the single index and the reflectance follow from the mean electronic permittivity. The principal indices are listed lowest first, and the birefringence is their spread.", "Tensors have x along a and y in the plane of a and b, and a Born tensor is that of the atom at its site's listed position, with a row for each direction of the field. An element's sites are numbered in the structure's order.", "The structure's stability wasn't tested in HSE06.", "The remaining notes are on the crystal's structure and ground state.", "The gap in r²SCAN+U may be too narrow, but a U on Mo or W can also open a gap in a crystal that is really a metal.", "r²SCAN+U can choose the wrong magnetic order, or give one to a crystal that really has none.", "With a U, an order of the d orbitals can distort a crystal far more than it really does."], "caution": "Some of these results are doubtful; see the notes after them.", "structure": {"cell": {"a": 5.613, "b": 5.619, "c": 5.651, "alpha": 119.44, "beta": 91.23, "gamma": 118.53}, "sites": [["Sr", "2i", 0.2481, 0.4991, 0.7471], ["Mo", "1a", 0, 0, 0], ["Mo", "1f", 0.5, 0, 0.5], ["O", "2i", 0.2064, 0.9775, 0.271], ["O", "2i", 0.2263, 0.4911, 0.2843], ["O", "2i", 0.3131, 0.0542, 0.8034]], "relaxed_in": "r²SCAN+U (U = 2.7 eV on Mo)", "starting_structure": "a calculated one from the Alexandria database"}, "values": {"electronic_permittivity": 8.55, "refractive_index": 2.92, "principal_refractive_indices": [2.555, 2.582, 3.531], "birefringence": 0.976, "reflectance_below_the_gap": 0.241, "electronic_polarisability_Å3_per_formula_unit": 11.0, "electronic_permittivity_tensor": [[9.43, -1.71, 2.42], [-1.71, 7.57, -1.36], [2.42, -1.36, 8.67]], "born_charges_e": [{"site": "Sr", "mean": 2.59, "tensor": [[2.6, 0, -0.01], [-0.04, 2.58, 0.04], [0.07, 0.02, 2.6]]}, {"site": "Mo1", "mean": 6.06, "tensor": [[5.62, -0.83, 0.76], [-0.89, 6.29, 0.77], [0.97, -0.04, 6.28]]}, {"site": "Mo2", "mean": 5.88, "tensor": [[6.81, 0.29, -0.91], [-0.22, 4.86, -0.89], [0.67, -0.64, 5.96]]}, {"site": "O1", "mean": -2.97, "tensor": [[-3.88, 1.13, -1.35], [1.38, -2.28, 0.83], [-1.96, 0.98, -2.75]]}, {"site": "O2", "mean": -2.8, "tensor": [[-1.57, 0.17, -0.09], [0.02, -3.86, -1.69], [-0.07, -1.44, -2.96]]}, {"site": "O3", "mean": -2.8, "tensor": [[-3.37, -1.03, 1.53], [-0.8, -2.01, 0.88], [1.13, 0.78, -3.01]]}]}, "ground_state": {"method": "r²SCAN+U", "program": "dft", "energy_above_hull_meV_per_atom": 0, "magnetic_order": "antiferromagnetic"}, "notes_on_the_results": {"notes": ["Where the gap without exact exchange is narrow or closed, as it is here, HSE06's electronic permittivity can be far off.", "The remaining notes are on the crystal's structure and ground state.", "The crystal's relaxation began in space group C2/m with 10 atoms in the primitive cell, and didn't keep that symmetry."]}, "run_times": {"this_property": ["HSE06 single point (20 atoms, 36 k-points, spin-polarised): 10 min on 16 vCPUs (AMD EPYC).", "HSE06 DFPT permittivity and Born charges with their ground state (20 atoms, 36 k-points, further k-points of its own for the field's response, spin-polarised): 40 min on 32 vCPUs (AMD EPYC).", "Together these used 24 vCPU-hours."]}}